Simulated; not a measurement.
{"formula": "Ca8In2Al", "space_group": "Immm", "property": "magnetic ground state among collinear orders", "method": {"name": "r²SCAN", "program": "dft", "known_error": "On metals with no moment on V to Ni or in an f shell in our tests, it told rightly whether a magnet has a net moment or is an antiferromagnet in 4 of 7, gave moments to 7 of 18 that have no magnetic order, and made weak magnets' moments several times too large. Its competing phases and elements may have used any of our builds. Put on one zero, their energies agreed within 0.13 meV per atom in nine of ten, but about one magnetic run in fifty ended in another state."}, "notes": ["The moments are spins alone, and a site's is that within a sphere whose radius is about 0.4 of its atom's shortest bond.", "The polarisation is averaged over about 0.1 eV."], "caution": "Some of these results are doubtful; see the notes after them.", "values": {"magnetic_order": "ferromagnetic", "kind_of_order_is_decided_in_this_method": false, "net_moment_μB_per_formula_unit": 0.38, "magnetisation_T": 0.012, "site_moments_μB": {"Al": -0.03}, "spin_polarisation_at_fermi_level_percent": 30, "list_of_orders": [{"order": "parallel spins", "energy_meV_per_magnetic_atom": 0}, {"order": "no moments", "energy_meV_per_magnetic_atom": 3.3}]}, "structure": {"cell": {"a": 5.521, "b": 7.691, "c": 16.869}, "sites": [["Ca", "4g", 0, 0.2626, 0], ["Ca", "4i", 0, 0, 0.1832], ["Ca", "8l", 0, 0.2337, 0.3563], ["In", "4j", 0.5, 0, 0.316], ["Al", "2b", 0, 0.5, 0.5]], "relaxed_in": "r²SCAN", "starting_structure": "a calculated one from the Alexandria database"}, "ground_state": {"method": "r²SCAN", "program": "dft", "energy_above_hull_meV_per_atom": 45}, "notes_on_the_results": {"notes": ["By their coarse meshes of k-points, the list's energies can be several meV off.", "The magnetic order is undecided, since no order with opposed spins was tried. The values are for parallel spins. DFT often gives a metal weak moments that the real one lacks, so this one's may not be real.", "This is the lowest state found from two collinear starts. The list's distances and energies, per magnetic atom, are from rougher runs with fewer k-points, on the structure relaxed from parallel spins. With the full k-points, and relaxed only where that promised a gain, the best other state lies 2.2 meV per magnetic atom higher. The atoms that count as magnetic here are half of the Ca and all of the Al."]}}